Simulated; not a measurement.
{"formula": "Cs2VBr4Cl2", "space_group": "Fmmm", "property": "magnetic ground state among collinear orders", "method": {"name": "r²SCAN+U+rVV10 (U = 1 eV on V)", "program": "dft", "known_error": "On oxides and halides with a U in our tests, it told rightly whether a magnet has a net moment or is an antiferromagnet in 158 of 184, missed measured ordered moments by 0.3 μB on average, and gave an order to 10 of 11 that really have none. Its competing phases and elements may have used any of our builds. Put on one zero, their energies agreed within 0.13 meV per atom in nine of ten, but about one magnetic run in fifty ended in another state."}, "notes": ["The moments are spins alone, and a site's is that within a sphere whose radius is about 0.4 of its atom's shortest bond.", "In our tests on five chlorides and bromides, the gap in r²SCAN with a U was up to 1.5 eV too narrow.", "A U can give moments to a compound with one d electron that really has none, as it does the metal SrVO₃, and VO₂, whose ions really pair.", "With a U, an order of the d orbitals can distort a crystal far more than it really does."], "caution": "Some of these results are doubtful; see the notes after them.", "values": {"magnetic_order": "ferromagnetic", "kind_of_order_is_decided_in_this_method": false, "net_moment_μB_per_formula_unit": 1.0, "magnetisation_T": 0.041, "site_moments_μB": {"V": 1.01}, "list_of_orders": [{"order": "parallel spins", "energy_meV_per_magnetic_atom": 0}, {"order": "spins opposed in all of the V–V pairs at 7.36 Å and half at 7.40 Å", "energy_meV_per_magnetic_atom": 0.3}, {"order": "spins opposed in half of the V–V pairs at 7.36 Å and half at 7.40 Å", "energy_meV_per_magnetic_atom": 0.3}, {"order": "spins opposed in none of the V–V pairs at 7.36 Å and all at 7.40 Å", "energy_meV_per_magnetic_atom": 0.8}]}, "structure": {"cell": {"a": 10.392, "b": 10.421, "c": 10.525}, "sites": [["Cs", "8f", 0.25, 0.25, 0.25], ["V", "4a", 0, 0, 0], ["Br", "8g", 0.24, 0, 0], ["Br", "8i", 0, 0, 0.2386], ["Cl", "8h", 0, 0.2209, 0]], "relaxed_in": "r²SCAN+U+rVV10 (U = 1 eV on V)", "starting_structure": "a calculated one from the Alexandria database"}, "ground_state": {"method": "r²SCAN+U+rVV10", "program": "dft", "energy_above_hull_meV_per_atom": 11}, "notes_on_the_results": {"notes": ["By their coarse meshes of k-points, the list's energies can be several meV off.", "The crystal's structure is within 0.1 Å of space group I4/mmm.", "The crystal's relaxation began in space group I4/mmm with 9 atoms in the primitive cell, and didn't keep that symmetry.", "The magnetic order is undecided, since the lowest states are too close to rank with confidence. One of them has opposed spins and no net moment, and the values are for another. The spins lie 7.4 Å or more apart and hardly couple, so they would be paramagnetic at all but the lowest temperatures.", "This is the lowest state found from six collinear starts. The list's distances and energies, per V, are from rougher runs with fewer k-points, on the structure relaxed from parallel spins. With the full k-points, and relaxed only where that promised a gain, the best other state lies 0.3 meV per V higher. The gap depends on the order: in r²SCAN+U+rVV10 and on the same k-points, another state, with opposed spins and no net moment, has a gap that is 0.13 eV wider. The list leaves out the state without moments, which lies at +826.", "The electrons with a U may settle in several states, and this is the lowest that a search found in this cell. The orbitals with a U have less symmetry than the starting structure, and the atoms were free to follow."]}}